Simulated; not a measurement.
{"material": "Pd₃B on AlGaN₂(0001)", "family": "contacts to nitride semiconductors", "design": {"semiconductor": "AlGaN2", "face": "(0001)", "contact": "Pd3B"}, "name": "Pd₃B on AlGaN₂(0001)", "semiconductor": "AlGaN2", "semiconductor_face": "(0001)", "contact": "Pd3B", "contact_structure": "relaxed from COD 1511295", "contact_space_group": "Pnma", "spin": "none, so any magnetic order is left out", "terminating_element": null, "segregated_element": null, "method": "Periodic cells of alternating semiconductor and contact, each with two interfaces and its own orientation of the contact, which takes the strain. The learned potential PET-MAD chose each cell's endings and arrangement. Our DFT code then relaxed all but the semiconductor's middle in r²SCAN (PAW, 480 eV). A barrier joins r²SCAN's Fermi level to the bulk's HSE06 band edges through the electrostatic potential in that middle, with spin–orbit coupling in the valence edge. It is the named face's, and the interface energy is the mean of that face's and the opposite one's. The interface energy is against the bulk semiconductor and the strained contact, whose strain energy is the learned potential's, at the chemical potentials given, which are in the middle of any range that is left free, and against the pure element for any added atoms. That with no reservoir has each cell at the potentials that favour it least, of those that the two crystals allow with the difference between the two mixed elements held as given. A relaxation has settled once its forces are under 0.12 eV/Å and the next step promises under 0.03 eV, or once they are under 0.35 eV/Å and two steps have gained under 0.03 eV.", "check_against_measurements": {"summary": "This method failed its comparison with measurements on such contacts. Against published electron barriers of 13 contacts on GaN and AlN, it was 1.16 eV off (root mean square), though studies of n-type and p-type layers differ by more than that among themselves. Within one study, the difference between two contacts was 1.00 eV off, which is worse than the 0.42 eV of predicting none. AlGaN₂, BN, most compounds and interface energies are unchecked. That comparison came before the search was made to favour stoichiometric faces, and a rerun of most of its cases was still worse than predicting none. The calculated gaps of GaN and AlN are 3.15 and 5.61 eV, against a measured 3.43 (Liu et al., MRS Proceedings) and 6.02 (Physical Review B 82, 075208, 2010). So these values are this method's, and aren't known to be a real contact's.", "properties": {}}, "notes": ["across this face the ordered alloy is a stack of pure planes, and each face is tried with only three of its four endings, so which parent compound's layer the contact meets, and a surplus of up to a plane, needn't be a preference", "on this polar face the barrier is rough, as the potential's slope in the semiconductor's middle is followed in a straight line to the face", "every interface is clean and at 0 K; the search lets the outer 3 to 4 Å of each crystal mix, which for a reactive metal can take up most or all of the contact, as that may be only 11 Å thick", "the search is short and can miss the lowest arrangement, and the barriers have no image lowering or band bending", "the k-mesh is shifted to leave out the zone's centre, so states at a band's very edge aren't sampled; a negative barrier means that the Fermi level lies in the band, and its size is rough", "VASP supplied the band edges' small steps from the k-mesh to the true extrema, and the spin–orbit shift", "the two mixed elements' chemical potentials differ as the energies of formation of AlN and GaN do, or as nearly as the contact allows", "in choosing the cells, any more or less N than a stoichiometric face has was priced at whichever end of the semiconductor's range of chemical potentials favours it least", "AlGaN₂ is an ordered crystal, which stands for the alloy with equal parts", "the search could add or remove outer atoms, so the element that meets the contact needn't be the one that usually ends this face"], "electron_barrier_eV": 1.96, "hole_barrier_eV": 2.23, "hse06_band_gap_eV": 4.18, "interface_energy_J_per_m2": 1.48, "interface_energy_with_no_reservoir_J_per_m2": 1.68, "values_are": "means over the cells", "cells_without_a_result": 0, "barrier_standard_error_eV": 0.34, "barrier_standard_error_is": "from these cells' scatter", "chemical_potentials_against_the_elements_eV": {"Al": -2.6, "Ga": -0.65, "N": -0.65, "Pd": -0.18, "B": -0.55}, "cells": [{"contact_face": "(010)", "contact_strains_percent": [-0.7, -2.9], "area_angstrom2": 51.4, "formula": "Al24B15Ga30N54Pd48", "electron_barrier_eV": 2.3, "hole_barrier_eV": 1.88, "interface_energy_J_per_m2": 1.46, "rough_electron_barrier_at_the_opposite_face_eV": 1.89, "k_mesh": [6, 4, 1], "largest_force_eV_per_angstrom": 0.092, "relaxation_settled": true, "thickest_mixed_layer_angstrom": 0.0, "contact_atoms": 63, "contact_atoms_over_3.6_angstrom_from_the_semiconductors": 44, "structure_from_the_learned_potential": {"lattice_angstrom": [[0.0, 5.448, 0.0], [-9.436, 0.0, 0.0], [-1.96, -1.031, 39.108]], "species": ["Pd", "Pd", "Pd", "Pd", "Pd", "Pd", "Pd", "Pd", "Pd", "Pd", "Pd", "Pd", "B", "B", "B", "N", "N", "N", "N", "N", "N", "Ga", "Ga", "Ga", "Ga", "Ga", "Ga", "N", "N", "N", "N", "N", "N", "Al", "Al", "Al", "Al", "Al", "Al", "N", "N", "N", "N", "N", "N", "Ga", "Ga", "Ga", "Ga", "Ga", "Ga", "N", "N", "N", "N", "N", "N", "Al", "Al", "Al", "Al", "Al", "Al", "N", "N", "N", "N", "N", "N", "Ga", "Ga", "Ga", "Ga", "Ga", "Ga", "N", "N", "N", "N", "N", "N", "Al", "Al", "Al", "Al", "Al", "Al", "N", "N", "N", "N", "N", "N", "Ga", "Ga", "Ga", "Ga", "Ga", "Ga", "N", "N", "N", "N", "N", "N", "Al", "Al", "Al", "Al", "Al", "Al", "N", "N", "N", "N", "N", "N", "Ga", "Ga", "Ga", "Ga", "Ga", "Ga", "Pd", "Pd", "Pd", "Pd", "Pd", "Pd", "Pd", "Pd", "B", "B", "B", "B", "Pd", "Pd", "Pd", "Pd", "Pd", "Pd", "Pd", "Pd", "Pd", "Pd", "Pd", "Pd", "Pd", "Pd", "B", "B", "Pd", "Pd", "B", "B", "Pd", "Pd", "Pd", "Pd", "Pd", "Pd", "Pd", "Pd", "Pd", "Pd", "Pd", "Pd", "B", "B", "B", "B"], "cartesian_positions_angstrom": [[-9.357, 0.617, -15.039], [-8.664, 3.408, -15.023], [-4.009, 3.354, -14.99], [-4.736, 0.61, -14.965], [-2.297, 1.396, -13.862], [-1.788, 4.118, -13.607], [-6.398, 4.046, -13.45], [-6.819, 1.355, -13.337], [-9.401, 2.156, -12.829], [-8.85, 4.899, -12.569], [-4.061, 5.387, -12.463], [-4.186, 2.679, -12.422], [-1.998, 2.712, -12.058], [-7.673, 2.937, -12.001], [-6.113, 5.443, -11.9], [-1.635, 2.701, -10.652], [-7.789, 2.769, -10.561], [-9.421, 5.42, -10.534], [-6.287, 0.006, -10.48], [-3.19, 5.439, -10.472], [-4.706, 2.725, -10.381], [-0.005, 1.788, -9.971], [-1.592, 4.569, -9.959], [-6.248, 1.835, -9.819], [-3.177, 1.764, -9.812], [-7.89, 4.577, -9.811], [-4.68, 4.51, -9.774], [0.0, 1.831, -7.988], [-1.573, 4.531, -7.954], [-6.302, 1.807, -7.881], [-7.856, 4.538, -7.886], [-3.13, 1.812, -7.868], [-4.729, 4.541, -7.838], [-0.015, 0.007, -7.353], [-1.563, 2.733, -7.334], [-3.132, 5.439, -7.308], [-7.875, 2.719, -7.317], [-4.714, 2.717, -7.292], [-6.293, 5.446, -7.277], [-6.297, 5.449, -5.405], [-7.872, 2.723, -5.435], [-3.139, 5.444, -5.422], [-4.719, 2.718, -5.413], [-0.006, 0.008, -5.458], [-1.565, 2.728, -5.443], [-7.875, 4.542, -4.758], [-9.44, 1.815, -4.756], [-4.715, 4.54, -4.751], [-6.296, 1.82, -4.748], [-1.567, 4.54, -4.757], [-3.138, 1.815, -4.758], [-7.864, 4.54, -2.798], [-9.436, 1.816, -2.798], [-4.718, 4.54, -2.798], [-6.291, 1.816, -2.798], [-1.573, 4.54, -2.798], [-3.145, 1.816, -2.798], [-6.291, 5.448, -2.226], [-7.864, 2.724, -2.226], [-3.145, 5.448, -2.226], [-4.718, 2.724, -2.226], [0.0, 0.0, -2.226], [-1.573, 2.724, -2.226], [-6.291, 5.448, -0.334], [-7.864, 2.724, -0.334], [-3.145, 5.448, -0.334], [-4.718, 2.724, -0.334], [0.0, 0.0, -0.334], [-1.573, 2.724, -0.334], [-7.864, 4.54, 0.334], [-9.436, 1.816, 0.334], [-4.718, 4.54, 0.334], [-6.291, 1.816, 0.334], [-1.573, 4.54, 0.334], [-3.145, 1.816, 0.334], [-7.864, 4.54, 2.3], [-9.436, 1.816, 2.3], [-4.718, 4.54, 2.3], [-6.291, 1.816, 2.3], [-1.573, 4.54, 2.3], [-3.145, 1.816, 2.3], [-6.291, 5.448, 2.872], [-7.864, 2.724, 2.872], [-3.145, 5.448, 2.872], [-4.718, 2.724, 2.872], [0.0, 0.0, 2.872], [-1.573, 2.724, 2.872], [-6.292, 5.447, 4.767], [-7.865, 2.726, 4.77], [-3.147, 5.449, 4.769], [-4.718, 2.725, 4.769], [-0.0, 0.002, 4.77], [-1.574, 2.723, 4.767], [-7.863, 4.542, 5.431], [-9.438, 1.818, 5.43], [-4.72, 4.542, 5.43], [-6.292, 1.815, 5.424], [-1.574, 4.539, 5.424], [-3.145, 1.818, 5.43], [-6.289, 1.811, 7.388], [-1.574, 4.535, 7.387], [-4.718, 4.545, 7.401], [-3.145, 1.821, 7.402], [-0.001, 1.818, 7.402], [-7.862, 4.542, 7.402], [-3.137, 5.449, 7.954], [-4.726, 2.725, 7.955], [-7.854, 2.721, 7.953], [-0.009, 5.445, 7.953], [-6.29, 0.005, 7.972], [-1.573, 2.729, 7.972], [-3.119, 5.443, 9.855], [-4.747, 2.72, 9.855], [-7.833, 2.71, 9.855], [-0.033, 5.435, 9.855], [-1.574, 2.721, 9.89], [-6.291, -0.003, 9.892], [-3.157, 1.818, 10.527], [-4.709, 4.543, 10.529], [-7.873, 4.543, 10.513], [0.006, 1.819, 10.516], [-6.284, 1.799, 10.632], [-1.581, 4.524, 10.63], [-3.852, 3.258, 12.585], [-4.005, 0.534, 12.587], [-8.598, 3.256, 12.573], [-8.693, 0.532, 12.574], [-1.653, 4.792, 13.269], [-6.203, 2.069, 13.274], [-6.384, 4.788, 13.311], [-1.47, 2.064, 13.308], [-5.467, 0.71, 14.734], [-0.773, 0.752, 14.776], [-7.068, 3.478, 14.788], [-2.384, 3.435, 14.732], [-8.981, 4.341, 15.0], [-8.302, 1.617, 15.005], [-4.289, 4.326, 15.03], [-3.564, 1.603, 15.03], [-1.229, 2.369, 16.207], [-5.943, 2.344, 16.164], [-1.904, 5.072, 16.156], [-6.623, 5.091, 16.215], [-4.277, 0.382, 17.462], [-9.011, 0.384, 17.449], [-3.571, 3.111, 17.467], [-8.276, 3.104, 17.445], [-1.98, 1.148, 18.785], [-6.695, 1.154, 18.791], [-4.744, 1.954, 18.846], [-0.026, 1.957, 18.839], [-1.148, 3.874, 18.78], [-5.87, 3.875, 18.801], [-3.101, 4.678, 18.863], [-7.822, 4.682, 18.821], [-4.257, 0.403, 20.235], [-8.954, 0.404, 20.225], [-3.608, 3.123, 20.243], [-8.308, 3.132, 20.219], [-1.889, 5.035, 21.307], [-6.602, 5.041, 21.358], [-1.235, 2.307, 21.315], [-5.969, 2.308, 21.352], [-4.342, 4.288, 22.805], [-9.043, 4.274, 22.751], [-3.51, 1.573, 22.774], [-8.249, 1.549, 22.798], [-2.39, 3.477, 22.685], [-7.108, 3.485, 22.732], [-0.745, 0.755, 22.695], [-5.475, 0.756, 22.77]]}, "structure_relaxed_in_r2scan": {"lattice_angstrom": [[0.0, 5.448, 0.0], [-9.436, 0.0, 0.0], [-1.989, -0.995, 39.072]], "species": ["Pd", "Pd", "Pd", "Pd", "Pd", "Pd", "Pd", "Pd", "Pd", "Pd", "Pd", "Pd", "B", "B", "B", "N", "N", "N", "N", "N", "N", "Ga", "Ga", "Ga", "Ga", "Ga", "Ga", "N", "N", "N", "N", "N", "N", "Al", "Al", "Al", "Al", "Al", "Al", "N", "N", "N", "N", "N", "N", "Ga", "Ga", "Ga", "Ga", "Ga", "Ga", "N", "N", "N", "N", "N", "N", "Al", "Al", "Al", "Al", "Al", "Al", "N", "N", "N", "N", "N", "N", "Ga", "Ga", "Ga", "Ga", "Ga", "Ga", "N", "N", "N", "N", "N", "N", "Al", "Al", "Al", "Al", "Al", "Al", "N", "N", "N", "N", "N", "N", "Ga", "Ga", "Ga", "Ga", "Ga", "Ga", "N", "N", "N", "N", "N", "N", "Al", "Al", "Al", "Al", "Al", "Al", "N", "N", "N", "N", "N", "N", "Ga", "Ga", "Ga", "Ga", "Ga", "Ga", "Pd", "Pd", "Pd", "Pd", "Pd", "Pd", "Pd", "Pd", "B", "B", "B", "B", "Pd", "Pd", "Pd", "Pd", "Pd", "Pd", "Pd", "Pd", "Pd", "Pd", "Pd", "Pd", "Pd", "Pd", "B", "B", "Pd", "Pd", "B", "B", "Pd", "Pd", "Pd", "Pd", "Pd", "Pd", "Pd", "Pd", "Pd", "Pd", "Pd", "Pd", "B", "B", "B", "B"], "cartesian_positions_angstrom": [[-9.356, 0.557, -15.035], [-8.612, 3.353, -14.995], [-4.004, 3.342, -14.975], [-4.728, 0.598, -14.955], [-2.29, 1.353, -13.869], [-1.767, 4.07, -13.615], [-6.385, 4.01, -13.42], [-6.851, 1.329, -13.372], [-9.418, 2.092, -12.81], [-8.815, 4.833, -12.56], [-4.1, 5.328, -12.468], [-4.135, 2.614, -12.42], [-1.961, 2.706, -12.045], [-7.715, 2.934, -12.005], [-6.149, 5.469, -11.92], [-1.636, 2.713, -10.619], [-7.788, 2.772, -10.549], [-9.428, 5.429, -10.501], [-6.295, 0.016, -10.486], [-3.194, 5.448, -10.446], [-4.702, 2.728, -10.365], [0.0, 1.799, -9.973], [-1.598, 4.58, -9.954], [-6.249, 1.84, -9.826], [-3.176, 1.77, -9.808], [-7.891, 4.58, -9.82], [-4.691, 4.516, -9.79], [0.002, 1.837, -7.972], [-1.575, 4.534, -7.934], [-6.302, 1.81, -7.874], [-7.854, 4.542, -7.88], [-3.129, 1.816, -7.849], [-4.734, 4.545, -7.833], [-0.014, 0.01, -7.36], [-1.562, 2.736, -7.33], [-3.136, 5.44, -7.314], [-7.874, 2.723, -7.319], [-4.715, 2.721, -7.3], [-6.293, 5.449, -7.28], [-6.296, 5.45, -5.399], [-7.87, 2.725, -5.427], [-3.14, 5.444, -5.418], [-4.719, 2.72, -5.41], [-0.003, 0.01, -5.452], [-1.564, 2.728, -5.431], [-7.875, 4.543, -4.762], [-9.438, 1.815, -4.759], [-4.715, 4.54, -4.756], [-6.295, 1.82, -4.752], [-1.567, 4.542, -4.762], [-3.138, 1.815, -4.763], [-7.864, 4.54, -2.798], [-9.436, 1.816, -2.798], [-4.718, 4.54, -2.798], [-6.291, 1.816, -2.798], [-1.573, 4.54, -2.798], [-3.145, 1.816, -2.798], [-6.291, 5.448, -2.226], [-7.864, 2.724, -2.226], [-3.145, 5.448, -2.226], [-4.718, 2.724, -2.226], [0.0, 0.0, -2.226], [-1.573, 2.724, -2.226], [-6.291, 5.448, -0.334], [-7.864, 2.724, -0.334], [-3.145, 5.448, -0.334], [-4.718, 2.724, -0.334], [0.0, 0.0, -0.334], [-1.573, 2.724, -0.334], [-7.864, 4.54, 0.334], [-9.436, 1.816, 0.334], [-4.718, 4.54, 0.334], [-6.291, 1.816, 0.334], [-1.573, 4.54, 0.334], [-3.145, 1.816, 0.334], [-7.864, 4.54, 2.3], [-9.436, 1.816, 2.3], [-4.718, 4.54, 2.3], [-6.291, 1.816, 2.3], [-1.573, 4.54, 2.3], [-3.145, 1.816, 2.3], [-6.291, 5.448, 2.872], [-7.864, 2.724, 2.872], [-3.145, 5.448, 2.872], [-4.718, 2.724, 2.872], [0.0, 0.0, 2.872], [-1.573, 2.724, 2.872], [-6.291, 5.449, 4.76], [-7.864, 2.726, 4.764], [-3.146, 5.451, 4.764], [-4.718, 2.727, 4.764], [0.0, 0.002, 4.764], [-1.573, 2.724, 4.76], [-7.862, 4.543, 5.433], [-9.438, 1.819, 5.433], [-4.72, 4.544, 5.434], [-6.29, 1.815, 5.429], [-1.574, 4.539, 5.428], [-3.145, 1.82, 5.434], [-6.29, 1.815, 7.383], [-1.575, 4.539, 7.383], [-4.72, 4.547, 7.394], [-3.145, 1.823, 7.394], [-0.002, 1.822, 7.392], [-7.862, 4.546, 7.392], [-3.14, 5.452, 7.965], [-4.725, 2.728, 7.967], [-7.857, 2.726, 7.962], [-0.008, 5.45, 7.962], [-6.29, 0.007, 7.985], [-1.573, 2.731, 7.984], [-3.12, 5.449, 9.851], [-4.746, 2.725, 9.853], [-7.835, 2.715, 9.846], [-0.03, 5.44, 9.846], [-1.574, 2.725, 9.888], [-6.29, 0.002, 9.889], [-3.16, 1.821, 10.556], [-4.704, 4.545, 10.56], [-7.874, 4.544, 10.541], [0.01, 1.82, 10.547], [-6.288, 1.808, 10.643], [-1.578, 4.532, 10.638], [-3.852, 3.228, 12.625], [-3.993, 0.501, 12.623], [-8.605, 3.247, 12.598], [-8.668, 0.524, 12.595], [-1.613, 4.721, 13.222], [-6.221, 2.0, 13.233], [-6.365, 4.714, 13.308], [-1.482, 1.987, 13.292], [-5.463, 0.686, 14.746], [-0.76, 0.736, 14.794], [-7.092, 3.453, 14.803], [-2.387, 3.412, 14.727], [-8.991, 4.349, 15.014], [-8.292, 1.62, 15.015], [-4.283, 4.333, 15.042], [-3.564, 1.612, 15.035], [-1.228, 2.363, 16.198], [-5.945, 2.336, 16.162], [-1.904, 5.065, 16.151], [-6.623, 5.08, 16.211], [-4.286, 0.39, 17.46], [-9.017, 0.39, 17.451], [-3.564, 3.117, 17.466], [-8.269, 3.109, 17.45], [-1.985, 1.152, 18.782], [-6.704, 1.156, 18.802], [-4.752, 1.966, 18.841], [-0.023, 1.964, 18.838], [-1.142, 3.876, 18.792], [-5.859, 3.879, 18.808], [-3.1, 4.689, 18.854], [-7.817, 4.688, 18.814], [-4.277, 0.402, 20.219], [-8.982, 0.387, 20.209], [-3.578, 3.116, 20.228], [-8.286, 3.125, 20.208], [-1.92, 5.069, 21.302], [-6.621, 5.08, 21.355], [-1.21, 2.333, 21.317], [-5.942, 2.348, 21.354], [-4.354, 4.292, 22.768], [-9.067, 4.293, 22.727], [-3.5, 1.578, 22.758], [-8.238, 1.566, 22.747], [-2.393, 3.472, 22.662], [-7.128, 3.503, 22.717], [-0.74, 0.754, 22.692], [-5.471, 0.767, 22.773]]}}, {"contact_face": "(011)", "contact_strains_percent": [4.3, -0.7], "area_angstrom2": 51.4, "formula": "Al24B14Ga26N48Pd46", "electron_barrier_eV": 1.62, "hole_barrier_eV": 2.57, "interface_energy_J_per_m2": 1.5, "rough_electron_barrier_at_the_opposite_face_eV": 3.35, "k_mesh": [6, 4, 1], "largest_force_eV_per_angstrom": 0.107, "relaxation_settled": true, "thickest_mixed_layer_angstrom": 0.0, "contact_atoms": 60, "contact_atoms_over_3.6_angstrom_from_the_semiconductors": 42, "structure_from_the_learned_potential": {"lattice_angstrom": [[0.0, 5.448, 0.0], [-9.436, 0.0, 0.0], [-0.226, -1.718, 36.799]], "species": ["Pd", "Pd", "Pd", "Pd", "B", "B", "Pd", "Pd", "Pd", "Pd", "Pd", "Pd", "Ga", "Ga", "N", "N", "N", "N", "N", "N", "Al", "Al", "Al", "Al", "Al", "Al", "N", "N", "N", "N", "N", "N", "Ga", "Ga", "Ga", "Ga", "Ga", "Ga", "N", "N", "N", "N", "N", "N", "Al", "Al", "Al", "Al", "Al", "Al", "N", "N", "N", "N", "N", "N", "Ga", "Ga", "Ga", "Ga", "Ga", "Ga", "N", "N", "N", "N", "N", "N", "Al", "Al", "Al", "Al", "Al", "Al", "N", "N", "N", "N", "N", "N", "Ga", "Ga", "Ga", "Ga", "Ga", "Ga", "N", "N", "N", "N", "N", "N", "Al", "Al", "Al", "Al", "Al", "Al", "N", "N", "N", "N", "N", "N", "Ga", "Ga", "Ga", "Ga", "Ga", "Ga", "Pd", "Pd", "Pd", "Pd", "Pd", "Pd", "B", "B", "Pd", "Pd", "Pd", "Pd", "B", "B", "Pd", "Pd", "Pd", "Pd", "Pd", "Pd", "Pd", "Pd", "B", "B", "Pd", "Pd", "Pd", "Pd", "B", "B", "Pd", "Pd", "Pd", "Pd", "Pd", "Pd", "Pd", "Pd", "B", "B", "Pd", "Pd", "Pd", "Pd", "B", "B", "Pd", "Pd"], "cartesian_positions_angstrom": [[-7.165, 1.593, -12.663], [-2.434, 4.771, -12.663], [-1.937, 2.004, -11.958], [-6.635, 4.365, -11.941], [-5.666, 2.477, -11.415], [-0.927, 3.857, -11.427], [-9.154, 0.099, -11.279], [-4.451, 0.791, -11.276], [-4.721, 3.798, -10.028], [-0.085, 2.474, -10.0], [-6.826, 1.754, -9.935], [-2.082, 4.578, -9.943], [-7.673, 4.313, -9.72], [-2.901, 1.894, -9.701], [-7.848, 4.535, -7.851], [-4.717, 4.509, -7.887], [-3.123, 1.812, -7.825], [-1.59, 4.554, -7.842], [-6.31, 1.799, -7.83], [-9.434, 1.853, -7.864], [-0.019, 0.034, -7.383], [-4.741, 2.718, -7.34], [-6.255, 5.445, -7.333], [-3.166, 5.418, -7.317], [-1.541, 2.754, -7.292], [-7.867, 2.698, -7.287], [-6.286, 5.442, -5.424], [-7.865, 2.726, -5.397], [-3.156, 5.448, -5.414], [-4.719, 2.716, -5.427], [0.002, 0.007, -5.454], [-1.573, 2.729, -5.401], [-7.867, 4.548, -4.769], [-9.438, 1.813, -4.762], [-4.721, 4.53, -4.763], [-6.288, 1.81, -4.765], [-1.569, 4.551, -4.77], [-3.149, 1.816, -4.763], [-7.864, 4.54, -2.798], [-9.436, 1.816, -2.798], [-4.718, 4.54, -2.798], [-6.291, 1.816, -2.798], [-1.573, 4.54, -2.798], [-3.145, 1.816, -2.798], [-6.291, 5.448, -2.226], [-7.864, 2.724, -2.226], [-3.145, 5.448, -2.226], [-4.718, 2.724, -2.226], [0.0, 0.0, -2.226], [-1.573, 2.724, -2.226], [-6.291, 5.448, -0.334], [-7.864, 2.724, -0.334], [-3.145, 5.448, -0.334], [-4.718, 2.724, -0.334], [0.0, 0.0, -0.334], [-1.573, 2.724, -0.334], [-7.864, 4.54, 0.334], [-9.436, 1.816, 0.334], [-4.718, 4.54, 0.334], [-6.291, 1.816, 0.334], [-1.573, 4.54, 0.334], [-3.145, 1.816, 0.334], [-7.864, 4.54, 2.3], [-9.436, 1.816, 2.3], [-4.718, 4.54, 2.3], [-6.291, 1.816, 2.3], [-1.573, 4.54, 2.3], [-3.145, 1.816, 2.3], [-6.291, 5.448, 2.872], [-7.864, 2.724, 2.872], [-3.145, 5.448, 2.872], [-4.718, 2.724, 2.872], [0.0, 0.0, 2.872], [-1.573, 2.724, 2.872], [-6.291, 5.449, 4.774], [-7.862, 2.722, 4.773], [-3.15, 5.448, 4.773], [-4.723, 2.725, 4.776], [0.001, 0.001, 4.774], [-1.573, 2.727, 4.772], [-7.861, 4.538, 5.423], [-9.436, 1.819, 5.422], [-4.722, 4.54, 5.43], [-6.293, 1.814, 5.433], [-1.575, 4.545, 5.419], [-3.147, 1.819, 5.417], [-3.144, 1.822, 7.39], [-7.86, 4.531, 7.397], [-1.575, 4.552, 7.395], [-0.002, 1.822, 7.398], [-6.292, 1.808, 7.417], [-4.72, 4.538, 7.411], [-1.577, 2.738, 7.936], [-9.425, 0.001, 7.934], [-3.15, 0.013, 7.947], [-4.713, 2.717, 7.957], [-6.298, 5.437, 7.972], [-7.866, 2.721, 7.967], [-9.402, 5.449, 9.833], [-1.589, 2.767, 9.84], [-3.164, 0.033, 9.861], [-4.696, 2.701, 9.87], [-7.883, 2.7, 9.884], [-6.318, 5.417, 9.881], [-4.678, 4.498, 10.524], [-0.015, 1.791, 10.502], [-1.568, 4.651, 10.512], [-6.295, 1.833, 10.552], [-3.139, 1.818, 10.575], [-7.918, 4.486, 10.624], [-1.482, 2.898, 12.25], [-6.157, 5.376, 12.281], [-1.034, 0.27, 12.823], [-5.804, 2.615, 12.894], [-8.378, 3.804, 13.269], [-3.651, 4.557, 13.312], [-0.32, 2.196, 13.823], [-5.077, 0.736, 13.85], [-3.301, 1.823, 13.972], [-7.999, 1.079, 14.001], [-1.294, 3.794, 14.863], [-6.013, 4.571, 14.898], [-8.881, 4.951, 15.147], [-4.155, 3.421, 15.139], [-0.938, 1.06, 15.496], [-5.64, 1.857, 15.552], [-3.525, 5.304, 16.066], [-8.25, 3.075, 16.044], [-3.039, 2.578, 16.798], [-7.762, 0.349, 16.818], [-0.874, 4.545, 17.464], [-5.588, 3.829, 17.492], [-7.029, 2.24, 17.663], [-2.314, 0.68, 17.669], [-0.533, 1.861, 18.09], [-5.251, 1.056, 18.126], [-7.963, 3.771, 18.854], [-3.236, 4.59, 18.861], [-1.44, 3.401, 19.283], [-6.175, 4.965, 19.311], [-7.627, 1.083, 19.49], [-2.898, 1.837, 19.478], [-0.735, 5.3, 20.109], [-5.449, 3.063, 20.123], [-0.232, 2.563, 20.893], [-4.943, 0.355, 20.908], [-7.498, 4.565, 21.458], [-2.78, 3.797, 21.46], [-4.231, 2.25, 21.692], [-8.946, 0.666, 21.676], [-7.157, 1.867, 22.098], [-2.439, 1.053, 22.091], [-5.153, 3.788, 22.872], [-0.432, 4.574, 22.864], [-8.073, 3.436, 23.26], [-3.361, 4.929, 23.242], [-4.722, 1.125, 23.652], [-0.004, 1.792, 23.634]]}, "structure_relaxed_in_r2scan": {"lattice_angstrom": [[0.0, 5.448, 0.0], [-9.436, 0.0, 0.0], [-0.217, -1.715, 36.782]], "species": ["Pd", "Pd", "Pd", "Pd", "B", "B", "Pd", "Pd", "Pd", "Pd", "Pd", "Pd", "Ga", "Ga", "N", "N", "N", "N", "N", "N", "Al", "Al", "Al", "Al", "Al", "Al", "N", "N", "N", "N", "N", "N", "Ga", "Ga", "Ga", "Ga", "Ga", "Ga", "N", "N", "N", "N", "N", "N", "Al", "Al", "Al", "Al", "Al", "Al", "N", "N", "N", "N", "N", "N", "Ga", "Ga", "Ga", "Ga", "Ga", "Ga", "N", "N", "N", "N", "N", "N", "Al", "Al", "Al", "Al", "Al", "Al", "N", "N", "N", "N", "N", "N", "Ga", "Ga", "Ga", "Ga", "Ga", "Ga", "N", "N", "N", "N", "N", "N", "Al", "Al", "Al", "Al", "Al", "Al", "N", "N", "N", "N", "N", "N", "Ga", "Ga", "Ga", "Ga", "Ga", "Ga", "Pd", "Pd", "Pd", "Pd", "Pd", "Pd", "B", "B", "Pd", "Pd", "Pd", "Pd", "B", "B", "Pd", "Pd", "Pd", "Pd", "Pd", "Pd", "Pd", "Pd", "B", "B", "Pd", "Pd", "Pd", "Pd", "B", "B", "Pd", "Pd", "Pd", "Pd", "Pd", "Pd", "Pd", "Pd", "B", "B", "Pd", "Pd", "Pd", "Pd", "B", "B", "Pd", "Pd"], "cartesian_positions_angstrom": [[-7.182, 1.589, -12.678], [-2.454, 4.76, -12.683], [-1.954, 1.99, -11.979], [-6.662, 4.364, -11.972], [-5.69, 2.47, -11.421], [-0.95, 3.855, -11.425], [-9.175, 0.107, -11.253], [-4.463, 0.781, -11.253], [-4.828, 3.777, -10.022], [-0.16, 2.521, -9.992], [-6.858, 1.73, -9.948], [-2.131, 4.603, -9.966], [-7.658, 4.296, -9.72], [-2.908, 1.958, -9.701], [-7.836, 4.536, -7.852], [-4.698, 4.512, -7.874], [-3.115, 1.81, -7.828], [-1.58, 4.549, -7.853], [-6.3, 1.804, -7.836], [-9.418, 1.848, -7.858], [-0.011, 0.033, -7.387], [-4.733, 2.721, -7.331], [-6.238, 5.447, -7.333], [-3.154, 5.417, -7.318], [-1.527, 2.751, -7.293], [-7.858, 2.696, -7.285], [-6.28, 5.443, -5.42], [-7.857, 2.727, -5.393], [-3.145, 5.449, -5.412], [-4.713, 2.714, -5.418], [0.007, 0.003, -5.449], [-1.567, 2.728, -5.398], [-7.862, 4.548, -4.774], [-9.432, 1.811, -4.769], [-4.714, 4.531, -4.77], [-6.283, 1.81, -4.768], [-1.563, 4.549, -4.774], [-3.142, 1.815, -4.767], [-7.864, 4.54, -2.798], [-9.436, 1.816, -2.798], [-4.718, 4.54, -2.798], [-6.291, 1.816, -2.798], [-1.573, 4.54, -2.798], [-3.145, 1.816, -2.798], [-6.291, 5.448, -2.226], [-7.864, 2.724, -2.226], [-3.145, 5.448, -2.226], [-4.718, 2.724, -2.226], [0.0, 0.0, -2.226], [-1.573, 2.724, -2.226], [-6.291, 5.448, -0.334], [-7.864, 2.724, -0.334], [-3.145, 5.448, -0.334], [-4.718, 2.724, -0.334], [0.0, 0.0, -0.334], [-1.573, 2.724, -0.334], [-7.864, 4.54, 0.334], [-9.436, 1.816, 0.334], [-4.718, 4.54, 0.334], [-6.291, 1.816, 0.334], [-1.573, 4.54, 0.334], [-3.145, 1.816, 0.334], [-7.864, 4.54, 2.3], [-9.436, 1.816, 2.3], [-4.718, 4.54, 2.3], [-6.291, 1.816, 2.3], [-1.573, 4.54, 2.3], [-3.145, 1.816, 2.3], [-6.291, 5.448, 2.872], [-7.864, 2.724, 2.872], [-3.145, 5.448, 2.872], [-4.718, 2.724, 2.872], [0.0, 0.0, 2.872], [-1.573, 2.724, 2.872], [-6.292, 5.449, 4.773], [-7.863, 2.722, 4.772], [-3.152, 5.449, 4.771], [-4.724, 2.725, 4.775], [0.0, 0.001, 4.773], [-1.575, 2.727, 4.77], [-7.862, 4.537, 5.426], [-9.438, 1.819, 5.423], [-4.724, 4.54, 5.434], [-6.294, 1.813, 5.438], [-1.578, 4.545, 5.421], [-3.15, 1.818, 5.421], [-3.15, 1.821, 7.385], [-7.864, 4.532, 7.391], [-1.583, 4.555, 7.387], [-0.01, 1.822, 7.389], [-6.297, 1.81, 7.413], [-4.728, 4.539, 7.406], [-1.584, 2.74, 7.944], [-9.432, 0.001, 7.942], [-3.159, 0.012, 7.963], [-4.718, 2.72, 7.97], [-6.304, 5.439, 7.991], [-7.874, 2.721, 7.977], [-9.41, 5.446, 9.83], [-1.592, 2.767, 9.834], [-3.173, 0.028, 9.869], [-4.701, 2.705, 9.872], [-7.892, 2.697, 9.882], [-6.32, 5.417, 9.89], [-4.686, 4.494, 10.577], [-0.023, 1.785, 10.522], [-1.575, 4.647, 10.546], [-6.304, 1.832, 10.578], [-3.142, 1.818, 10.591], [-7.929, 4.48, 10.648], [-1.481, 2.881, 12.264], [-6.186, 5.383, 12.314], [-1.015, 0.274, 12.836], [-5.79, 2.618, 12.899], [-8.368, 3.785, 13.264], [-3.632, 4.574, 13.31], [-0.31, 2.188, 13.836], [-5.053, 0.739, 13.847], [-3.289, 1.83, 13.968], [-7.989, 1.072, 14.019], [-1.279, 3.804, 14.858], [-5.978, 4.563, 14.905], [-8.885, 4.935, 15.156], [-4.137, 3.434, 15.14], [-0.924, 1.064, 15.506], [-5.621, 1.855, 15.548], [-3.522, 5.324, 16.073], [-8.253, 3.057, 16.045], [-3.03, 2.598, 16.788], [-7.749, 0.326, 16.803], [-0.873, 4.541, 17.468], [-5.584, 3.825, 17.496], [-7.036, 2.226, 17.664], [-2.316, 0.694, 17.672], [-0.526, 1.857, 18.089], [-5.244, 1.056, 18.114], [-7.951, 3.785, 18.833], [-3.226, 4.576, 18.839], [-1.428, 3.416, 19.279], [-6.162, 4.951, 19.302], [-7.614, 1.09, 19.462], [-2.887, 1.829, 19.457], [-0.732, 5.328, 20.108], [-5.45, 3.036, 20.123], [-0.22, 2.593, 20.865], [-4.932, 0.327, 20.874], [-7.514, 4.574, 21.436], [-2.796, 3.792, 21.438], [-4.256, 2.231, 21.708], [-8.975, 0.685, 21.694], [-7.158, 1.86, 22.066], [-2.44, 1.058, 22.061], [-5.157, 3.792, 22.866], [-0.44, 4.576, 22.86], [-8.068, 3.445, 23.222], [-3.35, 4.92, 23.213], [-4.734, 1.094, 23.606], [-0.019, 1.83, 23.59]]}}], "notes_on_the_results": {"notes": ["the search could add or remove atoms at the chemical potentials given, as if from a reservoir, and the interface energy includes what that gained; had the two crystals been their only source, with pure elements left over or the alloy's proportions shifted, the same cells would give 1.68 J/m², or less if those elements reacted in turn"]}, "run_times": ["structure search with the learned potential PET-MAD, 2 runs (158 to 171 atoms): 1,026 to 1,103 s each on 16 vCPUs (AMD EPYC).", "r²SCAN relaxation in our DFT code, 2 runs (158 to 171 atoms): 227 to 581 s each on 16 vCPUs (AMD EPYC).", "r²SCAN single point in our DFT code (171 atoms): 2,081 s on 16 vCPUs (AMD EPYC).", "r²SCAN single point in our DFT code (158 atoms): 275 s on 16 vCPUs (AMD EPYC)."]}